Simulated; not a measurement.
{"what": "Modifying a surface, as before an etch: O replaced by 2 Cl, on bare MgO(100)", "coverage": "4 exchanges in the cell, which is 2.8 per nm², or 1/4 for each (1×1) cell of the unreconstructed face", "series": "The coverage changes, through 1, 4 and 8 in the cell.", "method": "Plane-wave PAW DFT in our DFT code, with a smooth cutoff centred on 570 eV, a Γ-centred 2×2 mesh, a dipole correction, and Gaussian smearing of 0.02 eV, extrapolated to zero. Slabs and gases were relaxed in r²SCAN+rVV10. RPBE, rev-vdW-DF2 and HSE06 are single points on the r²SCAN+rVV10 structures and lattice, and of those only rev-vdW-DF2 has dispersion. The cell keeps the untreated lattice, so a modified layer can be strained. Energies have no zero-point, thermal or spin–orbit terms, and none is a barrier. Each slab's energy had a search for lower electronic states, spin-polarised ones included (a lighter one in HSE06). Each gas is the lowest of a few shapes, in each functional's own lowest spin, which needn't be the measured ground state.", "starting_surface": "Mg₄₈O₄₈, over 140.8 Å². The slab was cut from the bulk crystal, with 3 planes, of which the lowest is held. Its back is bare and relaxed.", "search": "Basin hopping with short anneals, on the learned potentials PET-MAD-XS and PET-MAD-S (1.6), which have no spin, tried 14,248 structures, with the added atoms on the surface, in its bonds and beneath it. From the lowest, 200 more were tried on another learned potential. The lowest structures at a neighbouring coverage (after a further search) and with other added elements were also tried here, first on a learned potential. The surface's own atoms could move, but none was added or lost beyond the exchange, which fixes only the net composition. A structure didn't count if a molecule had come off, if two like added atoms had bonded, if one lay among the held atoms, or if it stood over 6 Å above the starting top. DFT calculated 18 of them and relaxed 12, with PET-MAD-S choosing the optimiser's steps. The lowest in this cell needn't be the real surface's form, nor one that it can reach.", "known_errors": "This surface's values haven't been checked against measurements. On elemental metals, r²SCAN+rVV10 overbound 14 measured adatoms by a mean 12% of their bonds (0.41 eV), and RPBE erred by 5%. Against nine measured enthalpies of reactions among main-group gases, the bare electronic energies were off by a mean 2% (0.16 eV) in r²SCAN+rVV10, 8% in RPBE, 5% in rev-vdW-DF2 and 2% in HSE06. Against four of tungsten's fluorides, which also lack spin–orbit coupling, r²SCAN+rVV10 overbound by a mean 7% (0.9 eV). Removal energies haven't been checked against measurements, and aren't etch rates. They can jump by several eV between coverages, with how well the hole heals. Of about 1,600 whose remaining atoms another calculation also reached, a fifth were over 10% lower with the rest in its lowest known form. RPBE's removal energies can be far below the others'. In one test each on Si, TiN and HfO₂, relaxing the slabs in RPBE at its own volume raised them by 1, 5 and 19% (up to 0.65 eV), which closed under a fifth of that difference. A second search, twice as hard and from another seed, ended over 0.05 eV a cell above or below the first in 3 of 78 plain overlayers, and in 33 of 76 rebuilt layers. Those 33 differed by a median 3% of the mean reaction energy (0.04 eV), and four by over 10%. On the same structures and one k-point, VASP differed from our DFT code by a mean 0.7% in both 173 reaction energies (0.01 eV) and 100 removal energies (0.03 eV). Lower structures can still have been missed. A rebuilt layer's shift of levels depends on the structure that its search ended in, which all the methods share. In 76 such layers a second search moved it by a mean 22% (0.24 eV) in r²SCAN+rVV10, and by up to 2 eV, with a change of sign. It moved 78 plain overlayers' shifts by a mean 4%, and seven of those by 0.05 to 0.5 eV.", "lowest_structure_in_r²SCAN+rVV10": "Back bonds broken in the cell, besides those of the atoms that were exchanged: 2. Added atoms that lie beneath a neighbour: 0. Atoms other than H, N, O, S and halogens that lie over 1.2 Å from the starting places that they best match: 1 Mg (up to 5.6 Å; 1 lifted by over 1.5 Å, and at most 2.4). New bonds among the surface's own atoms: 1 Mg–O.", "reaction_energies_eV (negative is downhill)": [{"reaction": "O(surface) + 2 HCl(g) → 2 Cl(surface) + H₂O(g)", "mean_from_the_starting_surface": {"r²SCAN+rVV10": -1.21, "RPBE": -0.68, "rev-vdW-DF2": -0.99, "HSE06": -1.06}, "methods_on_its_sign": "they agree", "mean_from_1_to_4_in_the_cell": {"r²SCAN+rVV10": -1.32, "RPBE": -0.76, "rev-vdW-DF2": -1.1, "HSE06": -1.16}}, {"reaction": "O(surface) + Cl₂(g) → 2 Cl(surface) + 1/2 O₂(g)", "mean_from_the_starting_surface": {"r²SCAN+rVV10": -0.65, "RPBE": -0.13, "rev-vdW-DF2": -0.29, "HSE06": -0.4}, "methods_on_its_sign": "they agree"}], "taking_off_an_atom": {"about": "The energy to take one atom of the surface into the gas, alone or with ligands from within 5 Å. PET-MAD-S ranked up to 12 unlike atoms that have enough within that reach, mostly with only their own and the nearest others, and DFT relaxed what the easiest of those left behind. That had no further search, so each value is an upper bound on its reaction's energy in this cell. A lone atom was taken from a modified site. Bonds and moves are net changes, since a like atom can drop into the hole. Only these products were tried.", "from_this_surface": [{"leaves_as": "MgCl₂(g)", "its_unpaired_electrons_in_r²SCAN+rVV10": 0, "energy_eV": {"r²SCAN+rVV10": 2.57, "RPBE": 1.13, "rev-vdW-DF2": 2.18, "HSE06": 1.9}, "methods_on_the_sign": "they agree", "bonds_cut": {"Mg–O": 1, "Mg–Cl": 3}, "net_bonds_gained_by_the_rest": {"Mg–Cl": 1, "Mg–O": -1}, "its_ligands": "It had 2 of its 2 ligands already.", "atoms_tried": 12, "largest_move_of_the_rest_Å": 0.85}]}, "the_modified_layer": {"about": "All in r²SCAN+rVV10, as means over each group. For the surface's own atoms, two numbers are the values before and after the modification. Bonds are judged by distance. A back bond joins two of the starting surface's atoms, other than H and terminal groups, and counts as broken once it's 25% longer or another atom has gone into it. ICOHP (more negative for a stronger covalent bond, and not a bond energy) and the bond order ICOBI come from our DFT code's own, still provisional projection, and compare only between bonds of the same elements. Bader's charges are left out where their basins are in doubt. Löwdin's depend on the projection, and show only trends.", "added_atoms": [{"atoms": "4 Cl, bonded to 2 Mg", "height_over_those_Å": 1.54, "Bader_charge_e": -0.87, "Löwdin_charge_e": -0.7, "Cl–Mg": {"length_Å": 2.429, "range_Å": [2.3, 2.57], "ICOHP_eV": -1.43, "ICOBI": 0.19}}, {"atoms": "2 Cl, bonded to 4 Mg", "height_over_those_Å": 0.91, "Bader_charge_e": -0.9, "Löwdin_charge_e": -0.65, "Cl–Mg": {"length_Å": 2.511, "range_Å": [2.38, 2.79], "ICOHP_eV": -1.06, "ICOBI": 0.12}}, {"atoms": "2 Cl, bonded to 3 Mg", "height_over_those_Å": 1.16, "Bader_charge_e": -0.88, "Löwdin_charge_e": -0.65, "Cl–Mg": {"length_Å": 2.484, "range_Å": [2.37, 2.57], "ICOHP_eV": -1.22, "ICOBI": 0.15}}], "lowest_and_highest_added_atom_over_the_starting_top_Å": [0.42, 2.72], "mean_distance_to_the_nearest_like_added_atom_Å": {"Cl": 3.43}, "the_surface's_atoms": [{"atoms": "8 Mg, bonded to 1 Cl of the added atoms", "rise_Å": 0.05, "Bader_charge_e": [1.74, 1.74], "change_of_Löwdin_charge_e": -0.02, "back_bonds_an_atom": {"before": 5.2, "kept": 4.6, "lost_in_the_exchange": 0.6}, "kept_back_bonds": {"to": "O", "length_Å": [2.096, 2.093], "ICOHP_eV": [-1.38, -1.38], "ICOBI": [0.156, 0.15]}}, {"atoms": "4 Mg, bonded to 2 Cl of the added atoms", "rise_Å": 0.15, "Bader_charge_e": [1.74, 1.74], "change_of_Löwdin_charge_e": -0.02, "back_bonds_an_atom": {"before": 5.0, "kept": 3.2, "lost_in_the_exchange": 1.8}, "kept_back_bonds": {"to": "O", "length_Å": [2.093, 2.053], "ICOHP_eV": [-1.34, -1.43], "ICOBI": [0.157, 0.164]}}, {"atoms": "1 Mg, bonded to 3 Cl of the added atoms", "rise_Å": 0.89, "Bader_charge_e": [1.74, 1.74], "change_of_Löwdin_charge_e": -0.02, "back_bonds_an_atom": {"before": 5.0, "kept": 2.0, "broken": 1.0, "lost_in_the_exchange": 2.0}, "kept_back_bonds": {"to": "O", "length_Å": [2.098, 2.028], "ICOHP_eV": [-1.41, -1.36], "ICOBI": [0.17, 0.159]}}, {"atoms": "1 lifted Mg, bonded to 3 Cl of the added atoms", "rise_Å": 2.41, "Bader_charge_e": [1.74, 1.72], "change_of_Löwdin_charge_e": -0.04, "back_bonds_an_atom": {"before": 5.0, "kept": 0.0, "broken": 1.0, "lost_in_the_exchange": 4.0, "new": {"O": 1.0}}}], "broken_back_bonds_in_the_cell": 2}, "levels_eV": {"about": "The edges are the highest filled and lowest empty levels on the mesh, from the vacuum over the top face. The whole slab's are often states of its untreated back, so the upper half's take only levels with a third or more of their weight above about the starting slab's middle, and can jump by 1 eV or more as a level crosses that share. They are a thin slab's, which may be surface states, and aren't the bulk's ionisation energy or electron affinity.", "edges": {"r²SCAN+rVV10": {"before": {"whole_slab": [-5.46, -1.36], "upper_half": [-5.46, -1.36]}, "after": {"whole_slab": [-7.36, -3.56], "upper_half": [-7.36, -2.39]}}, "HSE06": {"before": {"whole_slab": [-6.11, -1.23], "upper_half": [-6.11, -1.23]}, "after": {"whole_slab": [-8.03, -3.53], "upper_half": [-8.03, -2.31]}}}, "rise_of_the_vacuum_level_over_the_held_atoms'_potential": {"r²SCAN+rVV10": 2.34, "RPBE": 2.31, "rev-vdW-DF2": 2.23, "HSE06": 2.44}}, "other_structures": {"others_that_r²SCAN+rVV10_relaxed_to_within_0.01_to_0.2_eV_a_cell": 3, "some_with_other_sites_or_bonds (which needn't be the next lowest)": [{"r²SCAN+rVV10_energy_above_this_one_eV_a_cell": 0.44, "added_atoms": "3 Cl bonded to 3 Mg; 2 Cl bonded to 2 Mg, with at least one of those over 0.6 Å above it; 1 Cl bonded to 1 Mg; 1 Cl bonded to 3 Mg, with at least one of those over 0.6 Å above it; 1 Cl bonded to 4 Mg. Broken bonds of the surface's own: 2."}, {"r²SCAN+rVV10_energy_above_this_one_eV_a_cell": 2.33, "added_atoms": "4 Cl bonded to 2 Mg; 4 Cl bonded to 4 Mg. Broken bonds of the surface's own: 0."}]}, "structure": {"about": "Relaxed in r²SCAN+rVV10, in Cartesian Å, and without its 32 deepest atoms.", "cell": [[11.866, 0.0, 0.0], [0.0, 11.866, 0.0], [0.0, 0.0, 24.0]], "added": ["Cl 2.88 2.86 8.96", "Cl 6.30 5.56 8.87", "Cl 2.66 6.47 8.76", "Cl 11.13 11.84 8.74", "Cl 7.66 1.82 7.70", "Cl 4.24 10.16 7.47", "Cl 7.38 10.51 6.89", "Cl 4.65 1.30 6.66"], "others": ["Mg 4.16 4.74 8.61", "Mg 9.42 0.05 7.10", "O 4.41 4.46 6.50", "Mg 2.78 3.02 6.44", "Mg 5.98 5.96 6.35", "Mg 6.02 3.22 6.35", "Mg 11.86 11.85 6.32", "Mg 2.69 11.80 6.31", "Mg 5.88 8.66 6.31", "Mg 2.86 5.97 6.29", "Mg 2.78 8.72 6.28", "Mg 9.04 3.10 6.24", "Mg 11.85 2.96 6.22", "O 7.44 7.43 6.21", "O 1.45 1.47 6.21", "O 10.38 7.39 6.21", "O 10.40 4.49 6.21", "Mg 11.84 5.93 6.21", "Mg 9.00 8.81 6.21", "Mg 8.91 5.94 6.20", "O 10.37 10.33 6.19", "O 1.42 10.32 6.19", "Mg 11.82 8.89 6.19", "O 1.42 4.46 6.18", "O 10.38 1.54 6.18", "O 4.41 7.36 6.17", "O 7.47 4.50 6.14", "O 1.37 7.39 6.12", "O 5.93 2.93 4.25", "O 5.91 8.96 4.23", "O 3.00 11.83 4.22", "O 3.00 2.94 4.19", "Mg 4.41 4.44 4.16", "O 2.98 8.92 4.16", "Mg 10.34 1.44 4.16", "Mg 10.33 10.42 4.16", "O 8.85 2.93 4.15", "Mg 1.46 1.48 4.15", "Mg 4.41 7.39 4.14", "O 8.84 8.92 4.14", "O 5.90 5.91 4.14", "Mg 7.40 7.41 4.13", "Mg 1.47 4.44 4.13", "Mg 1.44 10.36 4.13", "O 2.95 5.91 4.13", "O 11.86 11.86 4.12", "Mg 7.42 4.46 4.12", "Mg 4.47 1.45 4.11", "O 11.85 2.96 4.11", "Mg 10.39 4.45 4.10", "Mg 10.38 7.41 4.10", "Mg 7.40 10.44 4.10", "Mg 1.44 7.39 4.10", "O 8.89 5.94 4.10", "O 11.83 8.89 4.09", "O 11.84 5.92 4.08", "O 8.83 0.01 4.08", "O 5.92 11.86 4.05", "Mg 7.40 1.42 4.04", "Mg 4.46 10.40 4.04"]}, "run_times": ["r²SCAN+rVV10 relaxation of the starting surface in our DFT code, with other functionals' single points (96 atoms): 592 s on 16 vCPUs (AMD EPYC).", "r²SCAN+rVV10 relaxations of a gas in our DFT code, with other functionals' single points, 5 runs (2 to 3 atoms): 93 to 998 s each on 8 vCPUs (AMD EPYC, Intel Xeon).", "relaxations with the treatment undone, on the learned potential PET-MAD-S (1.6): 126 s on 16 vCPUs (Intel Xeon).", "HSE06 single points in our DFT code, from r²SCAN+rVV10's states, 2 runs (96 to 100 atoms): 1,001 to 1,055 s each on 32 vCPUs (AMD EPYC 9755, Intel Xeon).", "basin hopping on the learned potentials PET-MAD-XS and PET-MAD-S (1.6), 4 runs (100 atoms): 1,567 to 1,996 s each on 16 vCPUs (AMD EPYC).", "random changes to structures, with no calculation: 6 s on 4 vCPUs (Intel Xeon).", "relaxations with a learned potential, and not DFT, 3 runs (100 atoms): 1 to 36 s each on one shared H100.", "r²SCAN+rVV10 relaxations of a coverage's candidates in our DFT code, with other functionals' single points (100 atoms): 4,028 s on 16 vCPUs (Intel Xeon 6975P-C).", "r²SCAN+rVV10 relaxations of the surfaces that products leave behind, in our DFT code, with other functionals' single points (97 atoms): 412 s on 16 vCPUs (AMD EPYC)."]}